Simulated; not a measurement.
{"formula": "Ti3Co", "space_group": "Pnma", "property": "orbital make-up of the electronic states", "method": {"name": "r²SCAN, with Löwdin's projections of the states", "program": "our DFT code", "known_error": "In our tests on 61 crystals, our DFT code and VASP agreed within 0.05 eV on a centre and 1 point on a share nine times in ten, but another choice of orbitals often changes a share by 10 to 60% of itself, and typically moves a centre by 0.1 eV, or by 0.3 for an early metal's d and 0.7 for a metal's p."}, "notes": ["Our DFT code projects the states on free atoms' orbitals, made orthogonal by Löwdin's method, and our own script averages over energy, so counts and shares are approximate.", "A shell's centre is the mean energy of the middle 80% of its filled states, over all its element's atoms, and its marks are the means around their 10% and 90% points. Its count includes its share of the bonds, so a formally empty shell has one too.", "Energies are from the Fermi level, and states are counted down to −12 eV, or −17 for Ti 3d. A shell may have gaps between its marks, so its centre is a mean and needn't be a level. Weight in a distant band can pull a mark far out, and the centre too.", "Densities of states are of both spins, and are converged to about 5%, except beside narrow peaks and in dips. Those at the Fermi level are averaged over about 0.1 eV, so beside a steep edge they take in its tail.", "The rest of the states lies in shells that aren't named, such as most elements' outer s, or in no orbital, as between the atoms. Most metals' empty p shells aren't projected on, so their neighbours' counts and shares take in part of that weight.", "The remaining notes are on the crystal's structure and ground state.", "r²SCAN puts the magnetic metals Cr, Fe and Co too low in energy beside many of their compounds, so one that has been made can seem unstable, most of all where that element is among its competing phases."], "caution": "The crystal's structure or ground state is in some doubt; see the notes after the results.", "structure": {"cell": {"a": 5.337, "b": 8.56, "c": 5.389}, "sites": [["Ti", "4c", 0.0207, 0.25, 0.1593], ["Ti", "8d", 0.2096, 0.0516, 0.6409], ["Co", "4c", 0.3941, 0.25, 0.8931]], "relaxed_in": "r²SCAN", "starting_structure": "a calculated one, made by putting other elements into a structure from the Materials Project or the Crystallography Open Database and relaxing it with the learned potential PET-OMat"}, "values": {"filled_shells": {"Ti 3d": {"electrons_per_atom": 2.9, "centre_eV": -1.47, "lower_mark_eV": -3.1, "upper_mark_eV": -0.3}, "Co 3d": {"electrons_per_atom": 7.9, "centre_eV": -2.28, "lower_mark_eV": -3.2, "upper_mark_eV": -1.1}}, "states_at_the_fermi_level_per_eV_per_atom": 1.02, "mean_states_per_eV_per_atom_in_ranges_from_the_fermi_level": {"−1.5 to 0 eV": 1.15, "−0.3 to 0 eV": 1.14, "0 to 0.3 eV": 0.98, "0 to 1.5 eV": 1.18}, "shares_at_the_fermi_level_percent": {"Ti 3d": 71, "Co 3d": 15, "the rest": 14}, "states_at_the_fermi_level_per_eV_per_atom_of_its_element": {"Ti 3d": 0.96, "Co 3d": 0.61}}, "ground_state": {"method": "r²SCAN", "program": "our DFT code", "energy_above_hull_meV_per_atom": 96, "magnetic_order": "ferromagnetic", "kind_of_order_is_decided_in_this_method": false}, "notes_on_the_results": {"notes": ["Within 1.5 eV of the Fermi level the density of states, per eV and atom and averaged over about 0.1 eV, is highest (1.80) at +1.35 eV. Within 1.5 eV of the Fermi level it is lowest (0.74) at −1.00 eV.", "The remaining notes are on the crystal's structure and ground state.", "Another structure of this formula, one built by analogy in space group Cmcm, lies 29 meV per atom below the crystal.", "The magnetic order is undecided, since the lowest states are too close to rank with confidence. DFT often gives a metal weak moments that the real one lacks, so this one's may not be real."]}, "run_times": {"this_property": ["Our DFT code, r²SCAN single point with density of states (16 atoms, 196 k-points, 1,152-point k-mesh for the density of states, spin-polarised): 62 s on 16 vCPUs (AMD EPYC)."]}}